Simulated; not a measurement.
{"formula": "CaNiGaSi", "space_group": "R3m", "property": "orbital make-up of the electronic states", "method": {"name": "r²SCAN, with Löwdin's projections of the states", "program": "our DFT code", "known_error": "In our tests on 61 crystals, our DFT code and VASP agreed within 0.05 eV on a centre and 1 point on a share nine times in ten, but another choice of orbitals often changes a share by 10 to 60% of itself, and typically moves a centre by 0.1 eV, or by 0.3 for an early metal's d and 0.7 for a metal's p."}, "notes": ["Our DFT code projects the states on free atoms' orbitals, made orthogonal by Löwdin's method, and our own script averages over energy, so counts and shares are approximate.", "A shell's centre is the mean energy of the middle 80% of its filled states, over all its element's atoms, and its marks are the means around their 10% and 90% points. Its count includes its share of the bonds, so a formally empty shell has one too.", "Energies are from the Fermi level, and states are counted down to −12 eV, or −17 for Ga 4s, Ga 4p and Si 3p. A shell may have gaps between its marks, so its centre is a mean and needn't be a level. Weight in a distant band can pull a mark far out, and the centre too.", "Densities of states are of both spins, and are converged to about 5%, except beside narrow peaks and in dips. Those at the Fermi level are averaged over about 0.1 eV, so beside a steep edge they take in its tail.", "The rest of the states lies in shells that aren't named, such as most elements' outer s, or in no orbital, as between the atoms. Most metals' empty p shells aren't projected on, so their neighbours' counts and shares take in part of that weight.", "The empty d shell of Ca is projected on for the shares, and not for the counts.", "The d shell of Ca is wide enough to take in part of the neighbours' states, so its weight at the Fermi level can be too high."], "structure": {"cell": {"a": 3.961, "c": 16.242}, "sites": [["Ca", "3a", 0, 0, 0], ["Ni", "3a", 0, 0, 0.1929], ["Ga", "3a", 0, 0, 0.7964], ["Si", "3a", 0, 0, 0.5412]], "relaxed_in": "r²SCAN", "starting_structure": "a calculated one from the Alexandria database"}, "values": {"filled_shells": {"Ni 3d": {"electrons_per_atom": 8.9, "centre_eV": -2.19, "lower_mark_eV": -3.7, "upper_mark_eV": -1.1}, "Ga 4s": {"electrons_per_atom": 1.3, "centre_eV": -6.22, "lower_mark_eV": -10.2, "upper_mark_eV": -1.6}, "Ga 4p": {"electrons_per_atom": 2.5, "centre_eV": -3.03, "lower_mark_eV": -8.4, "upper_mark_eV": -0.4}, "Si 3p": {"electrons_per_atom": 3.2, "centre_eV": -3.48, "lower_mark_eV": -7.0, "upper_mark_eV": -0.7}}, "states_at_the_fermi_level_per_eV_per_atom": 0.38, "mean_states_per_eV_per_atom_in_ranges_from_the_fermi_level": {"−1.5 to 0 eV": 0.57, "−0.3 to 0 eV": 0.51, "0 to 0.3 eV": 0.3, "0 to 1.5 eV": 0.36}, "shares_at_the_fermi_level_percent": {"Ni 3d": 24, "Ga 4p": 23, "Ca 3d": 21, "Si 3p": 20, "Ga 4s": 3, "the rest": 9}, "states_at_the_fermi_level_per_eV_per_atom_of_its_element": {"Ca 3d": 0.33, "Ni 3d": 0.36, "Ga 4s": 0.048, "Ga 4p": 0.36, "Si 3p": 0.3}}, "ground_state": {"method": "r²SCAN", "program": "our DFT code", "energy_above_hull_meV_per_atom": 100, "magnetic_order": "none"}, "notes_on_the_results": {"notes": ["Within 1.5 eV of the Fermi level the density of states, per eV and atom and averaged over about 0.1 eV, is highest (0.83) at the lower end of that range. Within 1.5 eV of the Fermi level it is lowest (0.27) at +0.45 eV."]}, "run_times": {"this_property": ["Our DFT code, r²SCAN single point with density of states, 2 runs (4 atoms, 11×11×11 k-mesh, 20×20×20 k-mesh for the density of states): 18 to 23 s each on 16 vCPUs (Intel Xeon).", "Of these, the runs added for the analysis of the shells (methods run: r²SCAN) used 4.8 vCPU-minutes.", "Of these, the runs added for the analysis of the Fermi level (methods run: r²SCAN) used 6.1 vCPU-minutes.", "A calculation may also rest on runs that weren't added for it."]}}